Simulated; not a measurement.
{"formula": "Ag", "space_group": "Fm-3m", "property": "dilute substitutional solute", "of": {"solute": "Ru"}, "method": {"name": "r²SCAN supercell, relaxed in a fixed cell and corrected for its strain", "program": "dft", "known_error": "In pure non-magnetic metals, plain r²SCAN missed 22 measured heats of solution by 0.13 eV on average and up to 0.5, 32 changes of volume by 0.6 Å³ and up to 3.8, with transition metals' the worst, and 18 bindings with a vacancy by 0.07 eV and up to 0.2, and all three heats at saturation were 0.3 to 0.7 eV too high."}, "notes": ["One atom of Ru took the place of one of Ag in a supercell of 48 atoms that repeats every 10.1 Å, and the atoms were relaxed in the fixed cell.", "No site between the atoms was calculated. Each relaxation kept its starting symmetry, so a lower form with less would have been missed. Zero-point motion and the entropy of vibrations are left out."], "caution": "Some of these results are doubtful; see the notes after them.", "structure": {"cell": {"a": 4.105}, "sites": [["Ag", "4a", 0, 0, 0]], "relaxed_in": "r²SCAN", "starting_structure": "a measured one from the Crystallography Open Database"}, "values": {"replaces": "Ag", "heat_of_solution_from_its_element_eV": 1.91, "heat_of_solution_at_saturation_eV": 1.91, "change_of_volume_Å3_per_solute_atom": -2.8, "solute_moment_μB": 1.6, "strongest_binding_with_a_neighbouring_vacancy_eV": -0.13}, "ground_state": {"method": "r²SCAN", "program": "dft", "energy_above_hull_meV_per_atom": 0, "magnetic_order": "none"}, "notes_on_the_results": {"notes": ["Its heat of solution is 1.91 eV, counted from hcp Ru (space group P6_3/mmc). None of the compounds of Ru that were calculated would form first, so the heat at saturation is the same. The higher that is, the less dissolves.", "Relaxing moves the nearest atoms: 12 Ag by 0.02 Å inwards on average. By the cell's stress and the host's bulk modulus, each atom of Ru would shrink the crystal by 2.8 Å³, or 16% of a mean atom's volume. The Ru has a moment of 1.61 μB. A real solute's may fluctuate or be screened, which this calculation can't show, and its size and heat depend on it. The cell has a net moment of 1.54 μB, along the solute's.", "Its binding energy with a vacancy of Ag at 2.90 Å is −0.13 eV, so they repel. There the Ru hardly moves towards the empty site or away. That is counted from the solute and the vacancy in cells of their own, with every cell corrected for its strain.", "With the vacancy, the cell has a net moment of 1.7 μB, which the real crystal may lack, and the binding energy is that of this magnetic state."]}, "run_times": {"this_property": ["Choice of a supercell: 3 s on 16 vCPUs (AMD EPYC).", "r²SCAN single point, 3 runs (1 atom, 8,640 k-points): 38 to 40 s each on 4 vCPUs (AMD EPYC), summing to 2.0 min.", "r²SCAN single point, 6 runs: from 77 s (47 atoms, 3×3×3 k-mesh, spin-polarised) to 7.7 min (48 atoms, 180 k-points, spin-polarised) on 16 vCPUs (AMD EPYC), summing to 19 min.", "r²SCAN single point (47 atoms, 180 k-points, spin-polarised): 8.6 min on 32 vCPUs (AMD EPYC).", "r²SCAN relaxation in a fixed cell, 8 runs (3×3×3 k-mesh): from 33 s (48 atoms, 3 steps) to 3.8 min (47 atoms, spin-polarised, 3 steps) on 16 vCPUs (AMD EPYC), summing to 12 min.", "Together these used 13 vCPU-hours.", "Its runs, timed or not, include those on the perfect crystal, but not any shared ones behind its elements' energies and its competing phases."]}}